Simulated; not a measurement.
{"series": "Capture at the levels of v_O in bixbyite Y₂O₃", "what_changes": "the charge", "about": "These values are gathered from the members' own records, and the series may have further members that aren't given here. A pair of members is compared in the methods that have both. The methods disagree on it if two put it in opposite orders, each by more than any stated margin, and it's otherwise too close to tell if one is within that margin. Signs are counted likewise. A percentage is null where the mean size is within the margin. Agreement between methods doesn't show that they're right.", "quantities": [{"quantity": "the level above the valence band, in eV", "methods_and_checks": ["DFT, in supercells of 120 to 224 sites, with the screened hybrid HSE06, r²SCAN with 1/ε∞ of exact exchange (DD-r²SCAN), the middle-range hybrid HISS and plain r²SCAN. Each has its own band edges and its own curves, along the line between the two charges' minima. A small v is a vacancy. HSE06's levels passed their lab check, missing 55 measured ones, mostly in Si, Ge and GaN, by 0.13 eV on average (10% of the gap), while HISS's and r²SCAN's failed it. HSE06's differences within a host missed by 0.14 eV, nearly their own mean size, its only three in oxides were about 0.4 eV too shallow, and no gate oxide or silicon nitride was checked."], "members": [{"member": "(+2/+1)", "HSE06": 3.05, "DD-r²SCAN": 3.65, "HISS": 3.6, "r²SCAN": 2.25}, {"member": "(+1/0)", "HSE06": 4.18, "DD-r²SCAN": 4.95, "HISS": 4.82, "r²SCAN": 3.47}, {"member": "(0/-1)", "HSE06": 5.39, "DD-r²SCAN": 6.1, "HISS": 6.1, "r²SCAN": 4.55}], "agreement": {"margin": 0.03, "all methods": {"on_each_member's_sign": {"agree": 3, "disagree": 0}, "on_each_pair's_order": {"agree": 3, "disagree": 0}}, "DD-r²SCAN against HSE06": {"on_each_member's_sign": {"agree": 3, "disagree": 0}, "on_each_pair's_order": {"agree": 3, "disagree": 0}, "mean_difference": 0.693, "mean_absolute_difference_as_percent_of_the_mean_size": 16.5, "mean_absolute_difference_in_changes_between_members_as_percent_of_their_mean_size": 7.3}, "HISS against HSE06": {"on_each_member's_sign": {"agree": 3, "disagree": 0}, "on_each_pair's_order": {"agree": 3, "disagree": 0}, "mean_difference": 0.633, "mean_absolute_difference_as_percent_of_the_mean_size": 15.1, "mean_absolute_difference_in_changes_between_members_as_percent_of_their_mean_size": 6.8}, "r²SCAN against HSE06": {"on_each_member's_sign": {"agree": 3, "disagree": 0}, "on_each_pair's_order": {"agree": 3, "disagree": 0}, "mean_difference": -0.783, "mean_absolute_difference_as_percent_of_the_mean_size": 18.6, "mean_absolute_difference_in_changes_between_members_as_percent_of_their_mean_size": 5.6}}}, {"quantity": "the mean of the two charges' relaxation energies, in eV", "methods_and_checks": ["DFT, in supercells of 120 to 224 sites, with the screened hybrid HSE06, r²SCAN with 1/ε∞ of exact exchange (DD-r²SCAN), the middle-range hybrid HISS and plain r²SCAN. Each has its own band edges and its own curves, along the line between the two charges' minima. A small v is a vacancy. These missed their lab check: 20 in HSE06, mostly in GaN, were too large by 0.17 eV on average (53% of their mean), as an offset and not a factor, though changes within a host were good to 28%."], "members": [{"member": "(+2/+1)", "HSE06": 1.03, "DD-r²SCAN": 1.07, "HISS": 1.1, "r²SCAN": 0.97}, {"member": "(+1/0)", "HSE06": 0.77, "DD-r²SCAN": 0.8, "HISS": 0.81, "r²SCAN": 0.72}, {"member": "(0/-1)", "note": "r²SCAN's rests on an extended curve.", "HSE06": 0.76, "DD-r²SCAN": 0.81, "HISS": 0.81, "r²SCAN": 0.7}], "agreement": {"margin": 0.03, "all methods": {"on_each_member's_sign": {"agree": 3, "disagree": 0}, "on_each_pair's_order": {"disagree": 0}}, "DD-r²SCAN against HSE06": {"on_each_member's_sign": {"agree": 3, "disagree": 0}, "on_each_pair's_order": {"disagree": 0}, "mean_difference": 0.04, "mean_absolute_difference_as_percent_of_the_mean_size": 4.7, "mean_absolute_difference_in_changes_between_members_as_percent_of_their_mean_size": 7.4}, "HISS against HSE06": {"on_each_member's_sign": {"agree": 3, "disagree": 0}, "on_each_pair's_order": {"disagree": 0}, "mean_difference": 0.0533, "mean_absolute_difference_as_percent_of_the_mean_size": 6.3, "mean_absolute_difference_in_changes_between_members_as_percent_of_their_mean_size": 11.1}, "r²SCAN against HSE06": {"on_each_member's_sign": {"agree": 3, "disagree": 0}, "on_each_pair's_order": {"disagree": 0}, "mean_difference": -0.0567, "mean_absolute_difference_as_percent_of_the_mean_size": 6.6, "mean_absolute_difference_in_changes_between_members_as_percent_of_their_mean_size": 3.7}}}, {"quantity": "the classical barrier to capturing an electron, in eV, where the level is in the gap and the curves give one under 2.5", "methods_and_checks": ["DFT, in supercells of 120 to 224 sites, with the screened hybrid HSE06, r²SCAN with 1/ε∞ of exact exchange (DD-r²SCAN), the middle-range hybrid HISS and plain r²SCAN. Each has its own band edges and its own curves, along the line between the two charges' minima. A small v is a vacancy. These missed their lab check: half of 16 in HSE06 were 0.12 to 2.3 eV where the measured activation energy is under 0.09, so a high one doesn't show that the real capture is slow."], "members": [{"member": "(+2/+1)", "note": "DD-r²SCAN's and r²SCAN's rest on an extended curve."}, {"member": "(+1/0)", "HSE06": 0.19, "DD-r²SCAN": 0.42, "HISS": 0.22, "r²SCAN": 0.1}, {"member": "(0/-1)", "HSE06": 0.08, "DD-r²SCAN": 0.0, "HISS": 0.07, "r²SCAN": 0.12}]}]}